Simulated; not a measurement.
{"series": "Exchange of NMe2 in SiH2(NMe2)2 with a co-reactant, in the gas", "what_changes": "the co-reactant", "about": "These values are gathered from the members' own records, and the series may have further members that aren't given here. A pair of members is compared in the methods that have both. The methods disagree on it if two put it in opposite orders, each by more than any stated margin, and it's otherwise too close to tell if one is within that margin. Signs are counted likewise. A percentage is null where the mean size is within the margin. Agreement between methods doesn't show that they're right.", "quantities": [{"quantity": "the reaction's enthalpy at 298 K, in kJ/mol", "methods_and_checks": ["Single points, in Gaussian bases, on PBE0-D3(BJ) structures, with shared vibrational and spin–orbit terms. CCSD(T) is in a triple-zeta basis, with MP2's correction to quadruple zeta. A member may never have been made. The check that follows covers only the members that are marked as within it. On 30 measured exchange enthalpies (nearly all the mean, per ligand, of replacing all of a centre's halides, methyls or hydrides with HF or water), ωB97M-V is off by a mean of 5 kJ/mol (11%), and passes the marks that were set beforehand."], "members": [{"member": "HF, which leaves F on the centre and gives H–NMe2", "ωB97M-V": -84.7, "PBE0-D3(BJ)": -78.4, "r²SCAN-D4": -87.3, "ωB97M(2)": -84.4, "CCSD(T)": -84.1}, {"member": "NH3, which leaves NH2 on the centre and gives H–NMe2", "ωB97M-V": 5.4, "PBE0-D3(BJ)": 6.1, "r²SCAN-D4": 4.9, "ωB97M(2)": 5.8, "CCSD(T)": 6.3}, {"member": "H2O, which leaves OH on the centre and gives H–NMe2", "ωB97M-V": -36.6, "PBE0-D3(BJ)": -32.9, "r²SCAN-D4": -38.5, "ωB97M(2)": -36.8, "CCSD(T)": -36.3}], "agreement": {"margin": 4.0, "all methods": {"on_each_member's_sign": {"agree": 3, "disagree": 0}, "on_each_pair's_order": {"agree": 3, "disagree": 0}}, "PBE0-D3(BJ) against ωB97M-V": {"on_each_member's_sign": {"agree": 3, "disagree": 0}, "on_each_pair's_order": {"agree": 3, "disagree": 0}, "mean_difference": 3.57, "mean_absolute_difference_as_percent_of_the_mean_size": 8.4, "mean_absolute_difference_in_changes_between_members_as_percent_of_their_mean_size": 6.2}, "r²SCAN-D4 against ωB97M-V": {"on_each_member's_sign": {"agree": 3, "disagree": 0}, "on_each_pair's_order": {"agree": 3, "disagree": 0}, "mean_difference": -1.67, "mean_absolute_difference_as_percent_of_the_mean_size": 3.9, "mean_absolute_difference_in_changes_between_members_as_percent_of_their_mean_size": 2.3}, "ωB97M(2) against ωB97M-V": {"on_each_member's_sign": {"agree": 3, "disagree": 0}, "on_each_pair's_order": {"agree": 3, "disagree": 0}, "mean_difference": 0.167, "mean_absolute_difference_as_percent_of_the_mean_size": 0.7, "mean_absolute_difference_in_changes_between_members_as_percent_of_their_mean_size": 0.7}, "CCSD(T) against ωB97M-V": {"on_each_member's_sign": {"agree": 3, "disagree": 0}, "on_each_pair's_order": {"agree": 3, "disagree": 0}, "mean_difference": 0.6, "mean_absolute_difference_as_percent_of_the_mean_size": 1.4, "mean_absolute_difference_in_changes_between_members_as_percent_of_their_mean_size": 0.7}}}, {"quantity": "the saddle point's enthalpy over the separate reactants at 298 K, in kJ/mol", "methods_and_checks": ["Single points, in Gaussian bases, on PBE0-D3(BJ) structures, with shared vibrational and spin–orbit terms. CCSD(T) is in a triple-zeta basis, with MP2's correction to quadruple zeta. A member may never have been made. The check that follows covers only the members that are marked as within it. A check on 9 measured activation energies (of β-hydride elimination from alkyls of B, Al and Ga, and of the decay of SiH4, Si2H6 and GeH4) missed its marks, as only 5 gave a saddle in PBE0. With ωB97M-V added for such saddles, 9 of the same cases give one, and ωB97M-V is off by a mean of 10 kJ/mol (6.3%), and most on Si2H6, whose saddle lies under its products. Its changes between like molecules are 83% off, and too few are clear for a verdict. Any complex of the two reactants isn't calculated here. Where a Lewis acid meets a base such as NH3 or H2O, the barrier from their complex can be higher by 100 kJ/mol or more."], "members": [{"member": "HF, which leaves F on the centre and gives H–NMe2", "ωB97M-V": 0.6, "PBE0-D3(BJ)": -1.4, "r²SCAN-D4": -8.0, "ωB97M(2)": 3.0, "CCSD(T)": 8.6}, {"member": "NH3, which leaves NH2 on the centre and gives H–NMe2", "ωB97M-V": 104.3, "PBE0-D3(BJ)": 90.9, "r²SCAN-D4": 90.6, "ωB97M(2)": 106.4, "CCSD(T)": 106.4}, {"member": "H2O, which leaves OH on the centre and gives H–NMe2", "ωB97M-V": 61.2, "PBE0-D3(BJ)": 54.5, "r²SCAN-D4": 50.2, "ωB97M(2)": 63.5, "CCSD(T)": 65.5}], "agreement": {"margin": 4.0, "all methods": {"on_each_member's_sign": {"agree": 2, "disagree": 1}, "on_each_pair's_order": {"agree": 3, "disagree": 0}}, "PBE0-D3(BJ) against ωB97M-V": {"on_each_member's_sign": {"agree": 2, "disagree": 0, "too_close_to_tell": 1}, "on_each_pair's_order": {"agree": 3, "disagree": 0}, "mean_difference": -7.37, "mean_absolute_difference_as_percent_of_the_mean_size": 13.3, "mean_absolute_difference_in_changes_between_members_as_percent_of_their_mean_size": 11.0}, "r²SCAN-D4 against ωB97M-V": {"on_each_member's_sign": {"agree": 2, "disagree": 0, "too_close_to_tell": 1}, "on_each_pair's_order": {"agree": 3, "disagree": 0}, "mean_difference": -11.1, "mean_absolute_difference_as_percent_of_the_mean_size": 20.0, "mean_absolute_difference_in_changes_between_members_as_percent_of_their_mean_size": 4.9}, "ωB97M(2) against ωB97M-V": {"on_each_member's_sign": {"agree": 2, "disagree": 0, "too_close_to_tell": 1}, "on_each_pair's_order": {"agree": 3, "disagree": 0}, "mean_difference": 2.27, "mean_absolute_difference_as_percent_of_the_mean_size": 4.1, "mean_absolute_difference_in_changes_between_members_as_percent_of_their_mean_size": 0.3}, "CCSD(T) against ωB97M-V": {"on_each_member's_sign": {"agree": 2, "disagree": 0, "too_close_to_tell": 1}, "on_each_pair's_order": {"agree": 3, "disagree": 0}, "mean_difference": 4.8, "mean_absolute_difference_as_percent_of_the_mean_size": 8.7, "mean_absolute_difference_in_changes_between_members_as_percent_of_their_mean_size": 5.7}}}]}